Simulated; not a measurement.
{"formula": "Ag6Au5Sb", "space_group": "C2/m", "property": "relaxed structure and formation energy", "method": {"name": "r²SCAN", "program": "dft", "known_error": "On alloys and other crystals with few anions or none in our tests, it missed measured formation enthalpies by 0.05 eV per atom and volumes by 1.5% on average. Its competing phases and elements may have used any of our builds. Put on one zero, their energies agreed within 0.13 meV per atom in nine of ten, but about one magnetic run in fifty ended in another state."}, "notes": ["A learned potential took the relaxation's first steps, and DFT finished it. No distortion of lower symmetry was looked for, except any that an order of spins or orbitals brings, so the crystal may be unstable against one.", "The values with spin–orbit coupling rest on a further run, with no atom moved. All the others leave it out.", "The hull is built from a list of measured and predicted phases of these elements, in the same method. Most of those were relaxed by a learned potential and then loosely by DFT, which in a few left the potential's cell as it was.", "In our tests the cohesive energies of 22 transition metals missed by 0.4 eV per atom on average, and a compound carries its elements' errors in proportion.", "The states at the Fermi level are averaged over about 0.1 eV.", "A label such as Ag1 counts that element's sites, in the structure's order.", "The formation energy is relative to fcc Ag, fcc Au and rhombohedral Sb.", "Our list of phases has no other structure of this formula, so none was compared."], "structure": {"cell": {"a": 5.119, "b": 8.829, "c": 9.713, "beta": 99.91}, "sites": [["Ag", "4i", 0.2483, 0, 0.7558], ["Ag", "8j", 0.2467, 0.1681, 0.2444], ["Au", "2a", 0, 0, 0], ["Au", "4g", 0, 0.3331, 0], ["Au", "4h", 0, 0.1668, 0.5], ["Sb", "2d", 0, 0.5, 0.5]], "relaxed_in": "r²SCAN", "before_relaxation": {"source": "a calculated one from the Alexandria database", "space_group": "C2/m", "cell": {"a": 5.159, "b": 8.937, "c": 9.823, "beta": 100.49}, "sites": [["Ag", "4i", 0.249, 0, 0.7546], ["Ag", "8j", 0.2471, 0.1678, 0.245], ["Au", "2a", 0, 0, 0], ["Au", "4g", 0, 0.3339, 0], ["Au", "4h", 0, 0.1668, 0.5], ["Sb", "2d", 0, 0.5, 0.5]]}}, "values": {"formation_energy_eV_per_atom": -0.007, "energy_above_hull_meV_per_atom": 64, "cohesive_energy_eV_per_atom": 3.08, "band_gap_eV": 0.0, "states_at_fermi_level_per_eV_per_atom": 0.3, "unenhanced_sommerfeld_coefficient_mJ_per_K2_per_mol_of_atoms": 0.71, "density_g_per_cm3": 13.47, "volume_Å3_per_atom": 18.02, "magnetic_order": "none", "formation_energy_with_spin_orbit_eV_per_atom": -0.003, "band_gap_with_spin_orbit_eV": 0.0, "states_at_fermi_level_with_spin_orbit_per_eV_per_atom": 0.3, "dimensions_of_bonding": 3, "is_polar": false, "nearest_neighbours_Å": {"Ag–Au": 2.88, "Au–Sb": 2.94}, "neighbours": {"Ag1": "5 Au (1 at 2.88, 2 at 2.90 and 2 at 2.98 Å), 6 Ag (2 at 2.93, 2 at 2.94 and 2 at 2.98 Å) and 1 Sb at 2.99 Å [cuboctahedron]", "Ag2": "5 Au at 2.89 to 2.98 Å, 6 Ag at 2.93 to 2.98 Å and 1 Sb at 2.99 Å [cuboctahedron]", "Au1": "6 Ag (2 at 2.88 and 4 at 2.90 Å) and 6 Au (2 at 2.94 and 4 at 2.95 Å) [cuboctahedron]", "Au2": "6 Ag (4 at 2.89 and 2 at 2.90 Å) and 6 Au (1 at 2.94 and 5 at 2.95 Å) [cuboctahedron]", "Au3": "3 Sb (1 at 2.94 and 2 at 2.95 Å), 3 Au at 2.95 Å and 6 Ag (2 at 2.97 and 4 at 2.98 Å) [cuboctahedron]", "Sb": "6 Au (2 at 2.94 and 4 at 2.95 Å) and 6 Ag at 2.99 Å [cuboctahedron]"}, "lowest_mixture_of_other_formulas": [{"formula": "Ag4Au3", "space_group": "Immm", "share_of_atoms": 0.875, "formation_energy_eV_per_atom": -0.074, "structure_is_from": "Alexandria"}, {"formula": "AuSb2", "space_group": "Pa-3", "share_of_atoms": 0.125, "formation_energy_eV_per_atom": -0.059, "structure_is_from": "the Materials Project"}], "energy_above_that_mixture_meV_per_atom": 64}, "notes_on_the_results": {"notes": ["No lower state came from starting with parallel spins."]}, "run_times": {"relaxation_and_ground_state": ["The learned potential PET-MAD, first guess at the structure, which DFT may not use (12 atoms): 18 s on 4 vCPUs (Intel Xeon).", "r²SCAN single point, 2 runs (12 atoms): 25 s (144 k-points, light settings) and 28 s (50 k-points, spin-polarised) on 4 vCPUs (Intel Xeon).", "r²SCAN single point, 3 runs (12 atoms): from 18 s to 21 s (both of those: 144 k-points, spin-polarised, light settings) on 16 vCPUs (Intel Xeon), summing to 60 s.", "r²SCAN relaxation (12 atoms, 245 k-points, 5 steps): 19 s on 16 vCPUs (Intel Xeon).", "r²SCAN single point with band energies (12 atoms, 216 k-points, bands at 306 k-points): 64 s on 16 vCPUs (Intel Xeon).", "r²SCAN single point with density of states (12 atoms, 108 k-points, 864-point k-mesh for the density of states): 20 s on 16 vCPUs (Intel Xeon).", "r²SCAN+SOC single point with density of states (12 atoms, 108 k-points, 864-point k-mesh for the density of states): 95 s on 16 vCPUs (Intel Xeon).", "Together these used 74 vCPU-minutes."]}}